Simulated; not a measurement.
{"material": "amorphous In₆₉Zn₃₁ oxide", "family": "amorphous oxide semiconductors", "design": {"base": "In", "second": "Zn", "second_percent": 31, "third": null, "third_percent": 0, "fourth": null, "fourth_percent": 0}, "nominal_atomic_percent": {"In": 29.42, "O": 57.36, "Zn": 13.22}, "method": "One cell of this glass, which learned potentials quenched from the melt and DFT then relaxed. One cell's values scatter about the glass's. Springs kept the hot anions from pairing. So fast a quench leaves more disorder than a real glass has, and the composition may really crystallise or unmix. VASP then calculated the cells in r²SCAN+rVV10 at one k-point, without spin. A cell counts as relaxed if no force is over 0.15 eV/Å. A learned potential proposes how the ions follow a strain or a field, and directions in which it slides are pinned. That can leave one cell's modulus a fifth too high. The moduli are Voigt's averages, an upper bound. Neighbours are counted within 1.32 times the cation's usual distance to its three nearest anions, and their means are over the cations. The mean bond length averages each kind of bond's median. The formation energy is from the elements' crystals and molecules, whose runs had their own cutoff and k-meshes, with no correction. The electrons' responses are plain r²SCAN's. ε∞ is from our DFT code, by perturbation theory on a 3×3×3 mesh, with the cells as VASP had relaxed them. The ions' part of κ is VASP's, with Born charges from a finite field at one k-point. The spectrum is VASP's, of independent electrons on a 3×3×3 mesh, with the empty bands raised by HSE06's shift. Tauc's line is fitted where α is 30,000 to 200,000 per cm, and no gap is given where it ends well below the cells' lowest transitions. The index is at 633 nm, from our DFT code's ε∞, with that spectrum's dispersion.", "check_against_measurements": {"summary": "Against measurements on dense films and bulk glasses of oxides and oxynitrides, this method's mean error, and its root-mean-square error in a change, were: density 1% low and 5% (45 cases); Young's modulus 18% low and 21% (29 cases); index 1% high and 3% (34 cases); dielectric constant κ 3% low and 37% (76 cases); Tauc gap 13% low and 23% (31 cases, and 1 with no value). Over amorphous materials of all sorts, they were 1% high and 2% for 50 bond lengths, and 1% high and 13% for 53 coordination numbers. No formation energy or thermal conductivity was compared. Those cases had ε∞ from VASP's finite field at one k-point, so the index and κ with our DFT code's ε∞ haven't been compared with measurements.", "properties": {"density": {"bar": "met", "least_change_taken_as_resolved": "12%"}, "Young's modulus": {"bar": "missed, with an error in a change of 21% (23% among films), against a bar of 11% and 64% for predicting no change", "least_change_taken_as_resolved": "26%"}, "refractive index": {"bar": "missed, with an error in a change of 4.1% among films, against a bar of 3.5% and 19% for predicting no change", "least_change_taken_as_resolved": "7%"}, "dielectric constant κ": {"bar": "missed, with an error in a change of 37% (45% among films), against a bar of 15% and 90% for predicting no change", "least_change_taken_as_resolved": "57%"}, "mean bond length": {"bar": "missed, with an error in a change of 2.7% among films, against a bar of 2% and 22% for predicting no change", "least_change_taken_as_resolved": "4%"}, "mean coordination number": {"bar": "missed, with an error in a change of 13% (15% among films), against a bar of 10% and 69% for predicting no change", "least_change_taken_as_resolved": "17%"}}}, "atoms_in_the_cell": {"In": 30, "O": 58, "Zn": 13}, "density_g_per_cm3": 6.704, "youngs_modulus_gpa": 107.19, "mean_coordination": 5.302, "mean_bond_length_angstrom": 2.123, "formation_energy_ev_per_atom": -1.729, "static_dielectric_constant": 16.012, "refractive_index": 2.237, "bulk_modulus_gpa": 114.464, "shear_modulus_gpa": 39.879, "electronic_dielectric_constant": 4.604, "hse06_gap_between_levels_at_gamma_ev": 2.045, "failures": [], "structure_from_the_learned_potential": {"cubic_cell_side_angstrom": 10.917, "positions_angstrom": {"In": [[0.121, 6.976, 5.069], [3.128, 2.645, 0.655], [10.495, 9.804, 8.969], [8.605, 6.615, 7.438], [3.269, 8.804, 3.95], [3.056, 5.606, 3.368], [5.312, 5.161, 5.744], [10.602, 6.884, 1.832], [2.531, 0.037, 9.196], [5.706, 8.046, 5.995], [8.563, 1.684, 2.692], [5.294, 7.518, 1.716], [10.892, 1.169, 0.379], [2.876, 5.877, 0.052], [0.279, 3.838, 2.308], [10.822, 1.927, 5.584], [5.332, 0.032, 0.817], [8.853, 9.928, 5.743], [9.214, 4.134, 10.461], [7.162, 2.077, 5.945], [8.548, 1.494, 8.694], [0.46, 4.928, 7.553], [3.341, 2.448, 6.048], [6.08, 10.6, 3.913], [8.394, 9.802, 0.932], [2.326, 7.66, 7.338], [5.334, 2.425, 8.766], [2.298, 9.097, 0.886], [5.305, 2.957, 3.397], [6.086, 3.902, 0.299]], "O": [[6.903, 6.37, 6.246], [7.417, 7.465, 9.002], [4.623, 3.79, 7.217], [8.801, 5.849, 3.331], [2.865, 9.652, 7.581], [2.024, 1.178, 5.05], [1.279, 3.11, 6.823], [1.35, 7.316, 0.422], [5.062, 1.92, 10.784], [2.576, 4.474, 1.579], [10.667, 5.155, 0.727], [5.365, 5.333, 2.153], [7.24, 8.934, 4.707], [6.696, 9.778, 10.601], [0.873, 5.704, 3.396], [4.299, 6.758, 7.579], [9.953, 2.993, 3.95], [1.318, 2.033, 1.888], [8.75, 10.28, 7.795], [1.696, 8.573, 5.332], [0.697, 0.363, 7.847], [9.524, 8.003, 6.152], [6.87, 3.878, 4.898], [9.26, 0.141, 10.239], [4.451, 6.831, 4.658], [6.96, 3.132, 2.167], [9.835, 5.339, 6.136], [4.619, 9.755, 5.259], [6.614, 1.155, 7.728], [1.942, 5.539, 9.05], [1.632, 6.041, 6.25], [9.617, 2.718, 1.19], [7.663, 5.293, 0.411], [7.356, 7.92, 1.782], [9.839, 0.02, 2.042], [10.215, 2.593, 9.462], [3.687, 10.17, 10.744], [3.838, 4.008, 4.531], [10.648, 10.776, 5.112], [9.622, 8.056, 0.207], [0.948, 10.258, 10.583], [7.319, 3.146, 9.573], [4.083, 1.61, 2.305], [4.859, 9.525, 2.492], [9.84, 5.588, 8.915], [9.111, 2.277, 6.762], [4.485, 7.224, 10.706], [1.923, 10.031, 2.753], [5.708, 9.171, 7.76], [3.194, 7.444, 2.307], [7.927, 0.681, 4.587], [7.036, 0.274, 2.074], [5.248, 1.541, 4.992], [4.275, 4.283, 10.138], [3.774, 1.273, 7.826], [10.217, 8.199, 3.386], [1.924, 1.898, 10.082], [0.494, 8.057, 8.397]], "Zn": [[8.808, 4.494, 4.77], [2.414, 0.998, 3.154], [0.039, 10.015, 3.325], [0.07, 6.909, 9.889], [1.468, 10.376, 6.192], [7.915, 7.134, 10.833], [7.326, 5.162, 2.409], [3.691, 5.063, 8.369], [7.268, 9.567, 8.807], [4.593, 10.584, 7.07], [5.356, 7.653, 9.05], [8.219, 7.683, 3.609], [0.884, 2.229, 8.491]]}}, "structure_relaxed_by_dft": {"cubic_cell_side_angstrom": 10.896, "positions_angstrom": {"In": [[0.113, 6.966, 5.044], [3.12, 2.635, 0.67], [10.463, 9.747, 8.975], [8.594, 6.606, 7.412], [3.266, 8.78, 3.942], [3.02, 5.595, 3.395], [5.295, 5.168, 5.764], [10.558, 6.887, 1.815], [2.513, 0.031, 9.181], [5.703, 8.052, 5.974], [8.555, 1.688, 2.687], [5.29, 7.489, 1.724], [10.88, 1.169, 0.378], [2.865, 5.87, 0.077], [0.281, 3.84, 2.296], [10.809, 1.923, 5.573], [5.328, 0.033, 0.818], [8.835, 9.92, 5.73], [9.19, 4.126, 10.434], [7.141, 2.086, 5.934], [8.551, 1.485, 8.667], [0.446, 4.913, 7.523], [3.339, 2.442, 6.041], [6.055, 10.605, 3.9], [8.383, 9.784, 0.939], [2.32, 7.625, 7.317], [5.335, 2.399, 8.751], [2.304, 9.072, 0.883], [5.305, 3.004, 3.39], [6.075, 3.894, 0.305]], "O": [[6.901, 6.373, 6.213], [7.385, 7.437, 8.959], [4.636, 3.769, 7.221], [8.823, 5.847, 3.313], [2.851, 9.605, 7.589], [2.023, 1.164, 5.053], [1.29, 3.108, 6.805], [1.337, 7.304, 0.429], [5.055, 1.917, 10.768], [2.552, 4.46, 1.599], [10.646, 5.157, 0.707], [5.356, 5.287, 2.161], [7.213, 8.939, 4.688], [6.679, 9.74, 10.59], [0.858, 5.702, 3.388], [4.294, 6.712, 7.54], [9.95, 2.987, 3.94], [1.324, 2.023, 1.896], [8.738, 10.253, 7.784], [1.691, 8.545, 5.31], [0.679, 0.346, 7.843], [9.495, 7.993, 6.116], [6.855, 3.893, 4.894], [9.234, 0.149, 10.227], [4.451, 6.845, 4.631], [6.973, 3.13, 2.164], [9.815, 5.333, 6.114], [4.598, 9.76, 5.246], [6.613, 1.132, 7.709], [1.919, 5.538, 9.038], [1.632, 6.011, 6.216], [9.607, 2.726, 1.182], [7.642, 5.291, 0.404], [7.345, 7.885, 1.788], [9.827, 0.033, 2.041], [10.203, 2.596, 9.433], [3.68, 10.172, 10.728], [3.822, 4.015, 4.55], [10.624, 10.764, 5.105], [9.596, 8.07, 0.18], [0.947, 10.225, 10.571], [7.306, 3.13, 9.555], [4.101, 1.614, 2.315], [4.849, 9.495, 2.481], [9.799, 5.562, 8.885], [9.092, 2.291, 6.741], [4.47, 7.223, 10.687], [1.935, 10.007, 2.746], [5.688, 9.154, 7.741], [3.185, 7.406, 2.289], [7.91, 0.694, 4.579], [7.031, 0.275, 2.066], [5.234, 1.564, 4.983], [4.25, 4.283, 10.146], [3.754, 1.268, 7.823], [10.192, 8.205, 3.368], [1.914, 1.894, 10.077], [0.476, 8.01, 8.356]], "Zn": [[8.797, 4.476, 4.752], [2.431, 0.99, 3.158], [0.059, 10.013, 3.322], [0.1, 6.837, 9.858], [1.455, 10.336, 6.191], [7.889, 7.129, 10.79], [7.338, 5.163, 2.402], [3.677, 5.032, 8.375], [7.246, 9.552, 8.789], [4.562, 10.561, 7.057], [5.34, 7.619, 9.022], [8.205, 7.675, 3.621], [0.897, 2.222, 8.469]]}}, "run_times": ["r²SCAN response to a field in our DFT code, 4 runs (101 to 103 atoms): 30 to 35 s each on one H100."]}